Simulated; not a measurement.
{"defect": "a vacancy of O", "place": "3.8 Å from the electrode's outer plane at interface 1, in the amorphous SiO₂", "stack": "amorphous SiO₂ between Pt(111) electrodes", "series": ["A vacancy of O, in a stack of amorphous SiO₂ between Pt(111) electrodes, by its depth"], "model": "The clean cell has 189 atoms and an area of 101 Å², with sides of 10.0 and 10.0 Å. It repeats the electrode and the oxide with no vacuum, so it's a shorted capacitor with two interfaces, whose outer planes of metal are 21.1 Å apart. The electrode is 5 atomic planes of fcc Pt(111). It has r²SCAN's lattice. The oxide has its exact formula, with no further oxygen for the electrode. The learned potential PET-MAD melted the oxide and cooled it over 19 ps to its bulk's density, with springs that kept the electrode whole, the silica fully bonded and the layers from mixing. r²SCAN took the lowest of 2 such stacks, tried 28 local disturbances on it (none of the last round lowered it by over 0.06 eV), and relaxed its atoms and period. It is one model, and a real interface has many structures. A barrier comes from a straight line through the oxide's inner potentials, extended towards the metal, though in a glass they can bend. ", "method": "Plane-wave PAW DFT, with waves that fade out about a cutoff of 510 eV and end at 561, a shifted 2×2×1 k-mesh and 0.2 eV of Gaussian smearing, extrapolated to none. The meta-GGA r²SCAN and the screened hybrid HSE06 each relaxed all the atoms, and the meta-GGA LAK is a single point on r²SCAN's structures. Each functional's last run had a search for lower electronic states, and a free spin unless a note says otherwise. A hybrid gives the oxide the widest gap of these, and is the least suited to the metal. The learned potential PET-MAD relaxed 15 starts at this site. r²SCAN relaxed 4 of the resulting forms and the unrelaxed site, and then the lowest with its ions moved as for a higher and a lower charge. HSE06 began from r²SCAN's lowest, from any near rival of another charge, from the unrelaxed site, and with those moves if a level lay near the Fermi level. Before r²SCAN's lowest form was chosen, another learned potential relaxed 64 distortions of the best so far, which gave no new form to try. The lattice is the clean stack's. Every formation energy includes r²SCAN's step to a 4×4×1 mesh, which is +0.01 eV. The oxide's band edges are its bulk's in the same functional, lined up by the potential at its inner atoms. A glass's lie in the tails of its bands. The cell is neutral, so any charge on the defect comes from the electrodes, whose Fermi level sets it. Every value is for this cell's 9.9 × 10¹³ defects per cm², with no correction to a lone defect. Inside the oxide that density favours smaller charges, lowers a positive defect's levels and raises a negative one's. No value has vibrations or temperature.", "known_errors": "Against 10 measured barriers for electrons, in stacks with stoichiometric interfaces, HSE06 was 1.34 eV off on average (42% of their size), mostly too low. That failed our check, as it did no better between like cases than predicting no change. Against 8 measured barriers for electrons, in stacks with oxidised interfaces, HSE06 was 0.80 eV off on average (25% of their size), mostly too low. That failed our check, as it did no better between like cases than predicting no change. A defect's shift of the barrier had the measured sign in 9 of 9 cases in HSE06, as a median over sites, though 7 of those medians were under 0.1 eV. No formation energy or size of a shift was checked. Where this model's barriers differ from a real gate's, a defect inside the oxide can take another charge there, and its energy differs by about its charge times that. In r²SCAN, doubling the cell's area (at one k-point) lowered the formation energies of charged defects inside the oxide by 0.07 to 0.21 eV in HfO₂ (four cases, averaging 3.5% of their mean size) and by 0.4 to 0.5 eV in SiO₂ (three, 23%). It moved two in amorphous Al₂O₃ by −0.1 and +0.7 eV, the second of which had rebuilt the small cell's glass, and two at an interface by up to 0.06 eV. A harder search, from other random starts, agreed within 0.02 eV in 22 of 23 sampled cases, and lowered one O vacancy in a glass by 1.4 eV (23%). Both used only PET-MAD. Further starts from another learned potential lowered 5 of 50 cases by over 0.1 eV, by a median of 0.4 eV (19%) and up to 4.8, and the method says whether this case had those. No search annealed, so a lower form can still be missed, above all in a glass.", "notes": ["In r²SCAN the bonding also changed over 5 Å from the defect (Pt2–O132), which is particular to this model, and the bands' shifts include that dipole. Atoms there moved by up to 0.7 Å, so in another cell the energy could differ by half an eV or more.", "With a free spin HSE06 makes a false magnet of this electrode (0.54 μB on its average atom), so its values here have no spin.", "With a free spin LAK makes a false magnet of this electrode (0.50 μB on its average atom), so its values here have no spin."], "conventions": "A formation energy exchanges atoms with O₂ molecules. Edges and peaks count from the Fermi level, and the near atoms' places from the defect, with z rising through the oxide from interface 1 to 2. The barrier runs from the Fermi level to the oxide's conduction edge, and HSE06's is for its own relaxed stack. The bands' shift fades towards a far electrode because the two are shorted. The barrier's shift follows that of the bands back to the nearer interface, and a positive one raises the electrode's effective work function. A peak is one in the density of Kohn–Sham states on the oxide's atoms near the defect, between −5 and +2.8 eV, and isn't a charge transition level. An orbital of both spins that lay wholly on those atoms would count as two states. The energy of moving this site's O atom elsewhere is the vacancy's formation energy plus that of the O in its new place, in a separate cell with r²SCAN's structure, so the two don't interact. A negative scavenging energy means that the electrode's interior would take it. An O that is added at the interface often takes another's site and pushes that one along it or into the oxide, so its energy depends on this model's structure.", "the_site_in_the_clean_stack_in_r²SCAN": [{"atom": "O82", "bonds_angstrom": ["Si 1.59", "Si 1.63"], "bader_charge": -1.68}], "formation_energy_eV": {"HSE06": 5.14, "LAK": 4.91, "r²SCAN": 5.19}, "scavenging_energies_eV": {"between the electrode's inner atoms": {"HSE06": 5.82, "LAK": 5.46, "r²SCAN": 5.94}}, "moving_its_O_to_the_nearer_interface_eV": {"HSE06": 3.73, "LAK": 3.32, "r²SCAN": 3.5}, "electron_barrier_of_the_clean_interface_eV": {"HSE06": 3.86, "LAK": 3.2, "r²SCAN": 3.5}, "shift_of_that_barrier_eV": {"HSE06": 0.03, "LAK": 0.02, "r²SCAN": 0.01}, "agreement_of_the_functionals": {"formation_energy": "the same sign in all, with a spread of 0.28 eV, or 6% of its mean size", "shift_of_the_barrier": "within 0.02 eV of zero in some, with a spread of 0.02 eV"}, "relaxed_structure": {"HSE06": {"bonds_angstrom": {"Si99": {"O141": 1.62, "O116": 1.68, "O98": 1.69, "Si156": 2.4}, "Si156": {"O160": 1.62, "O94": 1.63, "O181": 1.63, "Si99": 2.4}}, "distances_across_the_vacancy_angstrom": {"Si99–Si156": {"now": 2.4, "clean": 2.98}}, "new_bonds_between_host_atoms_angstrom": {"Si99–Si156": 2.4}, "largest_move_of_a_host_atom_angstrom": {"within 5 Å": 0.41, "beyond": 0.24}, "near_atoms_angstrom": {"Si99": [0.35, 0.74, 0.92], "Si156": [-1.29, 0.03, -0.67], "O160": [-1.73, -1.51, -0.41], "O116": [1.98, 1.1, 0.74], "O181": [-0.91, 0.26, -2.24], "O141": [-0.48, 2.09, 1.26], "O98": [0.74, -0.01, 2.38], "O94": [-2.57, 0.97, -0.32], "Si93": [-1.81, -2.32, 0.99], "O112": [-1.9, -1.2, 2.18], "Si118": [2.25, 0.66, 2.33], "O107": [-0.42, -3.14, 1.1], "Pt66": [-0.34, -1.14, -3.72], "Si79": [-0.42, 3.45, 2.11], "Si124": [-3.99, 1.24, 0.4], "Pt67": [0.51, 1.69, -3.92], "O80": [3.48, -0.31, 2.66]}}, "r²SCAN": {"bonds_angstrom": {"Si99": {"O141": 1.62, "O116": 1.69, "O98": 1.69, "Si156": 2.4}, "Si156": {"O160": 1.63, "O181": 1.63, "O94": 1.63, "Si99": 2.4}}, "distances_across_the_vacancy_angstrom": {"Si99–Si156": {"now": 2.4, "clean": 2.98}}, "new_bonds_between_host_atoms_angstrom": {"Pt2–O132": 2.19, "Si99–Si156": 2.4}, "largest_move_of_a_host_atom_angstrom": {"within 5 Å": 0.44, "beyond": 0.7}}}, "other_minima_without_the_electronic_search": {"r²SCAN": [{"eV_higher": 0.11}]}, "electrons": {"HSE06": {"oxide_edges_nearest_the_defect_in_the_clean_stack_eV": {"valence": -3.61, "conduction": 3.86}, "those_edges_as_the_layer_of_defects_shifts_them_eV": {"valence": -3.58, "conduction": 3.89}, "peaks_that_it_adds_in_that_gap": [{"eV": -3.4, "state": "filled", "states_on_the_near_atoms": 1.9, "mostly_on": ["O98", "O116", "Si99", "O141"]}], "bader_electrons_gained_by_the_electrode": 0.0, "bader_charges": {"Si99": 2.3, "Si156": 2.7}, "their_changes_from_the_clean_stack": {"Si99": -1.01, "Si156": -0.63}, "shift_of_the_oxide's_bands_eV_by_distance_from_that_interface": {"5 Å": 0.03, "8 Å": 0.02, "11 Å": 0.03, "14 Å": 0.03, "17 Å": 0.02}}, "LAK": {"oxide_edges_nearest_the_defect_in_the_clean_stack_eV": {"valence": -3.0, "conduction": 3.22}, "those_edges_as_the_layer_of_defects_shifts_them_eV": {"valence": -2.98, "conduction": 3.24}, "peaks_that_it_adds_in_that_gap": [{"eV": -2.81, "state": "filled", "states_on_the_near_atoms": 2.5, "mostly_on": ["O98", "O116", "Si99", "Si156"]}], "bader_electrons_gained_by_the_electrode": -0.01, "bader_charges": {"Si99": 2.31, "Si156": 2.74}, "their_changes_from_the_clean_stack": {"Si99": -1.05, "Si156": -0.64}, "shift_of_the_oxide's_bands_eV_by_distance_from_that_interface": {"5 Å": 0.02, "8 Å": -0.06, "11 Å": -0.06, "14 Å": -0.09, "17 Å": -0.14}}, "r²SCAN": {"oxide_edges_nearest_the_defect_in_the_clean_stack_eV": {"valence": -2.84, "conduction": 3.52}, "those_edges_as_the_layer_of_defects_shifts_them_eV": {"valence": -2.83, "conduction": 3.53}, "peaks_that_it_adds_in_that_gap": [{"eV": -2.6, "state": "filled", "states_on_the_near_atoms": 2.2, "mostly_on": ["Si99", "O98", "O116", "Si156"]}], "bader_electrons_gained_by_the_electrode": 0.0, "bader_charges": {"Si99": 2.31, "Si156": 2.7}, "their_changes_from_the_clean_stack": {"Si99": -1.02, "Si156": -0.65}, "spin_on_the_near_atoms_muB": 0.0, "shift_of_the_oxide's_bands_eV_by_distance_from_that_interface": {"5 Å": 0.01, "8 Å": -0.06, "11 Å": -0.07, "14 Å": -0.09, "17 Å": -0.14}}}, "run_times": ["search of the defect's forms with the learned potential PET-MAD, 3 runs (188 to 190 atoms): 236 to 265 s each on 16 vCPUs (AMD EPYC, Intel Xeon).", "relaxation with r²SCAN, 23 runs (188 to 190 atoms): 81 to 3,158 s each on 16 vCPUs (AMD EPYC, Intel Xeon, Intel Xeon 6975P-C).", "single point with r²SCAN, 4 runs (188 to 190 atoms): 661 to 1,323 s each on 16 vCPUs (AMD EPYC, AMD EPYC 9R45, Intel Xeon 6975P-C).", "relaxations with a learned potential, and not DFT, 3 runs (188 to 190 atoms): 5 to 11 s each on one shared H100.", "single point with r²SCAN, 3 runs (188 to 190 atoms): 101 to 272 s each on 32 vCPUs (AMD EPYC, Intel Xeon).", "single point with HSE06, 3 runs (189 to 190 atoms): 49 to 254 s each on one H200.", "relaxation with HSE06 (189 atoms): 1,045 s on 32 vCPUs (Intel Xeon).", "single point with HSE06, 3 runs (188 to 190 atoms): 49 to 51 s each on one H100.", "relaxation with HSE06, 2 runs (188 atoms): 23 to 27 s each on one H100.", "single point with LAK, 4 runs (188 to 190 atoms): 237 to 2,340 s each on 16 vCPUs (AMD EPYC, AMD EPYC 9R45).", "survey of an interstitial's places with the learned potential PET-MAD, 2 runs (190 atoms): 55 to 112 s each on 16 vCPUs (AMD EPYC, Intel Xeon).", "single point with PBEsol, 2 runs (189 to 190 atoms): 402 to 429 s each on 16 vCPUs (AMD EPYC).", "single point with r²SCAN (190 atoms): 12 s on one H100.", "single point with LAK (190 atoms): 20 s on one H100.", "single point with PBEsol (190 atoms): 22 s on one H100.", "relaxation with r²SCAN (189 atoms): 16 s on one H100."]}